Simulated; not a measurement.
{"material": "Er on InAlAs₂(001)", "family": "semiconductors under one contact", "design": {"semiconductor": "InAlAs2", "face": "(001)", "contact": "Er"}, "name": "Er on InAlAs₂(001)", "semiconductor": "InAlAs2", "semiconductor_face": "(001)", "contact": "Er", "contact_structure": "hcp", "contact_space_group": "P6_3/mmc", "spin": "none, so any magnetic order is left out", "terminating_element": null, "segregated_element": null, "method": "Periodic cells of alternating semiconductor and contact, each with two interfaces and its own orientation of the contact, which takes the strain. The learned potential PET-MAD chose each cell's endings and arrangement. Our DFT code then relaxed all but the semiconductor's middle in r²SCAN (PAW, 480 eV). A barrier joins r²SCAN's Fermi level to the bulk's HSE06 band edges through the electrostatic potential in that middle, with spin–orbit coupling in the valence edge. It and the interface energy are means of the cell's two interfaces. The interface energy is against the bulk semiconductor and the strained contact, whose strain energy is the learned potential's, at the chemical potentials given, which are in the middle of any range that is left free, and against the pure element for any added atoms. That with no reservoir has each cell at the potentials that favour it least, of those that the two crystals allow with the difference between the two mixed elements held as given. A relaxation has settled once its forces are under 0.12 eV/Å and the next step promises under 0.03 eV, or once they are under 0.35 eV/Å and two steps have gained under 0.03 eV.", "check_against_measurements": {"summary": "The calculated electron barriers were compared with 84 published values, for cleanly laid metals and a few silicides on 16 semiconductors, and their difference between two semiconductors under one contact was 0.42 eV off (root mean square), or 0.38 eV without two partly finished cases. Diamond, SiC, GaN and ZnO were then set aside, as their barriers had been 0.6 to 1.2 eV off in separate checks of changing the contact, and on the other eleven it was 0.30 eV off, against 0.58 eV for predicting none, with barriers that were 0.16 eV too low on average, and nearly 0.4 eV on ZnS, ZnTe and CdTe. The difference between two contacts on one III–V crystal was worse than predicting none, and so was that between two nitrides or other such compounds on Si or Ge. On Ge, counting a later comparison, six of the seven contacts that were calculated under 0.35 eV measure 0.49 to 0.60. The ordered alloys, InAs, GaSb, AlSb, AlP, BP, BAs, BeTe, CdSe, the polar faces of CdS, compound contacts on any of these but Si and Ge, hole barriers, interface energies and the effect of changing the face are unchecked.", "properties": {"electron barrier": {"bar": "missed, with an error in a change of 0.42 eV, against a bar of 0.40 and 1.50 for predicting no change, once two partly finished cases are counted", "least_change_taken_as_resolved": "0.45 eV"}}, "failed": {"a barrier's change between two contacts on one III–V crystal": "an error in a change of 0.22 eV, against a bar of 0.40 and 0.17 for predicting no change", "a barrier's change between two nitrides or other such compounds on Si or Ge": "an error in a change of 0.36 eV, against a bar of 0.40 and 0.26 for predicting no change"}}, "known_limit": "Where our DFT code holds a lanthanide's 4f shell in the core, it uses pslibrary's PAW files with an added f projector. That projector was set by agreement with VASP, so a repeat in VASP isn't wholly independent.", "notes": ["arsenic's chemical potential is against its layers as r²SCAN relaxed them, which lie much further apart than in grey arsenic", "the 4f electrons of Er are held in the core, as for a trivalent atom", "every interface is clean and at 0 K; the search lets the outer 3 to 4 Å of each crystal mix, which for a reactive metal can take up most or all of the contact, as that may be only 11 Å thick", "the search is short and can miss the lowest arrangement, and the barriers have no image lowering or band bending", "the k-mesh is shifted to leave out the zone's centre, so states at a band's very edge aren't sampled; a negative barrier means that the Fermi level lies in the band, and its size is rough", "VASP supplied the band edges' small steps from the k-mesh to the true extrema, and the spin–orbit shift", "the learned potential was given Y in place of Er", "the two mixed elements' chemical potentials differ as the energies of formation of InAs and AlAs do, or as nearly as the contact allows", "InAlAs₂ is an ordered crystal, which stands for the alloy with equal parts"], "caution": "Some of these results are doubtful; see the notes after them.", "electron_barrier_eV": 0.7, "hole_barrier_eV": 0.66, "hse06_band_gap_eV": 1.36, "interface_energy_J_per_m2": -2.98, "interface_energy_with_no_reservoir_J_per_m2": -2.69, "values_are": "means over the cells", "cells_without_a_result": 0, "barrier_standard_error_eV": 0.77, "barrier_standard_error_is": "from the difference between a cell's two interfaces", "chemical_potentials_against_the_elements_eV": {"In": -0.37, "Al": -0.85, "As": -0.37, "Er": 0.0}, "cells": [{"contact_face": "(0001)", "contact_strains_percent": [-1.6, -5.3], "area_angstrom2": 51.8, "formula": "Al11As28Er30In12", "electron_barrier_eV": 0.7, "hole_barrier_eV": 0.66, "interface_energy_J_per_m2": -2.98, "rough_electron_barriers_at_the_semiconductors_upper_and_lower_faces_from_the_field_in_its_middle_eV": [1.47, -0.07], "depth_of_the_deepest_atom_whose_bonding_differs_from_the_bulks_angstrom": 4.6, "k_mesh": [6, 4, 1], "largest_force_eV_per_angstrom": 0.053, "relaxation_settled": true, "thickest_mixed_layer_angstrom": 5.8, "contact_atoms": 30, "contact_atoms_over_3.6_angstrom_from_the_semiconductors": 7, "structure_from_the_learned_potential": {"lattice_angstrom": [[4.156, 4.156, 0.0], [-8.311, 4.156, 0.0], [-4.699, -1.687, 41.645]], "species": ["Er", "Er", "Er", "Er", "Er", "As", "As", "As", "Er", "Er", "Er", "As", "Er", "Er", "As", "As", "In", "Er", "In", "In", "Al", "Al", "Al", "As", "As", "As", "In", "In", "In", "As", "As", "As", "Al", "Al", "Al", "As", "As", "As", "In", "In", "In", "As", "As", "As", "Al", "Al", "Al", "As", "As", "As", "In", "In", "In", "As", "Al", "As", "As", "Er", "Er", "As", "Er", "Er", "Er", "As", "As", "As", "Er", "Er", "Er", "Er", "Al", "Er", "Er", "Er", "Er", "Er", "Er", "Er", "Er", "Er", "Er"], "cartesian_positions_angstrom": [[-4.709, 7.452, -16.457], [-2.106, 4.971, -16.386], [-5.456, 4.087, -16.185], [0.297, 2.374, -16.11], [1.121, 5.857, -16.069], [-5.74, 6.14, -14.249], [-1.169, 6.18, -13.794], [-1.227, 1.934, -13.458], [-3.254, 4.06, -13.208], [-3.349, 8.238, -13.0], [0.884, 4.008, -12.963], [-4.861, 5.69, -11.649], [-1.257, 6.394, -10.86], [-1.228, 2.038, -10.5], [0.636, 4.27, -10.116], [-3.38, 8.421, -9.802], [-3.27, 4.27, -9.96], [-5.731, 6.549, -9.124], [-2.502, 6.326, -7.992], [-3.184, 1.989, -8.019], [-4.353, 4.333, -7.211], [-0.147, 0.807, -7.478], [-0.252, 3.454, -7.49], [-6.471, 4.208, -5.978], [1.988, 4.056, -6.181], [-2.128, 4.15, -5.933], [-2.078, 6.233, -4.298], [-6.233, 6.233, -4.298], [-2.078, 2.078, -4.298], [-4.156, 2.078, -2.695], [-4.156, 6.233, -2.695], [0.0, 2.078, -2.695], [-4.156, 4.156, -1.348], [0.0, 0.0, -1.348], [0.0, 4.156, -1.348], [-6.233, 4.156, 0.0], [2.078, 4.156, 0.0], [-2.078, 4.156, 0.0], [-2.078, 6.233, 1.603], [-6.233, 6.233, 1.603], [-2.078, 2.078, 1.603], [-4.156, 2.078, 3.206], [-4.156, 6.233, 3.206], [0.0, 2.078, 3.206], [-4.156, 4.156, 4.554], [0.0, 0.0, 4.554], [0.0, 4.156, 4.554], [-6.249, 4.096, 5.922], [2.106, 4.184, 5.861], [-2.103, 4.196, 5.913], [-5.56, 6.246, 7.324], [-2.271, 2.093, 7.488], [-2.547, 6.217, 7.666], [0.347, 2.18, 8.8], [-0.354, 6.094, 9.29], [0.183, 3.906, 10.533], [-4.052, 7.739, 10.762], [-5.963, 5.594, 10.825], [-1.737, 1.654, 10.814], [-3.932, 3.607, 10.958], [-3.92, 7.783, 13.423], [0.209, 3.709, 13.366], [-4.016, 3.572, 13.702], [-6.02, 5.789, 13.889], [-1.784, 1.625, 13.904], [-1.869, 5.686, 14.465], [0.894, 1.097, 16.439], [-4.056, 5.92, 16.47], [1.764, 4.383, 16.446], [-1.677, 3.556, 16.477], [-4.936, 2.69, 16.788], [-2.656, 7.401, 19.376], [-3.565, 4.061, 19.447], [-0.982, 1.637, 19.455], [2.318, 2.489, 19.432], [-0.221, 4.966, 19.394], [-5.435, 4.685, 22.433], [-2.118, 5.458, 22.442], [0.411, 3.058, 22.421], [3.72, 3.854, 22.386], [-3.002, 2.204, 22.441]]}, "structure_relaxed_in_r2scan": {"lattice_angstrom": [[4.156, 4.156, 0.0], [-8.311, 4.156, 0.0], [-4.652, -1.76, 41.219]], "species": ["Er", "Er", "Er", "Er", "Er", "As", "As", "As", "Er", "Er", "Er", "As", "Er", "Er", "As", "As", "In", "Er", "In", "In", "Al", "Al", "Al", "As", "As", "As", "In", "In", "In", "As", "As", "As", "Al", "Al", "Al", "As", "As", "As", "In", "In", "In", "As", "As", "As", "Al", "Al", "Al", "As", "As", "As", "In", "In", "In", "As", "Al", "As", "As", "Er", "Er", "As", "Er", "Er", "Er", "As", "As", "As", "Er", "Er", "Er", "Er", "Al", "Er", "Er", "Er", "Er", "Er", "Er", "Er", "Er", "Er", "Er"], "cartesian_positions_angstrom": [[-4.73, 7.595, -16.475], [-2.119, 5.057, -16.374], [-5.5, 4.25, -16.272], [0.294, 2.507, -16.314], [1.073, 6.02, -16.238], [-5.798, 6.284, -14.28], [-1.348, 6.38, -13.834], [-1.392, 2.111, -13.727], [-3.536, 4.337, -13.314], [-3.38, 8.448, -13.122], [0.672, 4.184, -13.396], [-5.193, 5.525, -11.433], [-1.348, 6.675, -10.897], [-1.464, 2.146, -10.857], [0.46, 4.38, -10.711], [-3.761, 8.52, -9.926], [-3.237, 4.415, -9.949], [-6.258, 6.797, -9.163], [-3.062, 6.631, -8.031], [-3.448, 1.84, -8.421], [-4.268, 4.308, -7.166], [-0.642, 1.315, -7.818], [-0.028, 3.809, -7.018], [-6.391, 4.167, -6.017], [2.222, 4.1, -6.015], [-2.155, 4.138, -5.867], [-2.078, 6.233, -4.298], [-6.233, 6.233, -4.298], [-2.078, 2.078, -4.298], [-4.156, 2.078, -2.695], [-4.156, 6.233, -2.695], [0.0, 2.078, -2.695], [-4.156, 4.156, -1.348], [0.0, 0.0, -1.348], [0.0, 4.156, -1.348], [-6.233, 4.156, 0.0], [2.078, 4.156, 0.0], [-2.078, 4.156, 0.0], [-2.078, 6.233, 1.603], [-6.233, 6.233, 1.603], [-2.078, 2.078, 1.603], [-4.156, 2.078, 3.206], [-4.156, 6.233, 3.206], [0.0, 2.078, 3.206], [-4.156, 4.156, 4.554], [0.0, 0.0, 4.554], [0.0, 4.156, 4.554], [-6.25, 4.108, 5.923], [2.107, 4.168, 5.887], [-2.104, 4.182, 5.911], [-5.506, 6.226, 7.368], [-2.287, 2.092, 7.519], [-2.505, 6.211, 7.657], [0.331, 2.247, 8.786], [-0.361, 6.132, 9.325], [0.245, 3.916, 10.568], [-3.947, 7.882, 10.737], [-5.934, 5.764, 10.806], [-1.72, 1.725, 10.789], [-3.907, 3.729, 10.909], [-3.878, 7.853, 13.371], [0.2, 3.793, 13.348], [-3.995, 3.634, 13.591], [-5.991, 5.917, 13.849], [-1.764, 1.683, 13.823], [-1.863, 5.76, 14.334], [0.833, 1.211, 16.29], [-4.022, 5.948, 16.342], [1.864, 4.323, 16.262], [-1.668, 3.613, 16.333], [-4.921, 2.711, 16.564], [-2.684, 7.391, 19.149], [-3.573, 4.034, 19.211], [-1.005, 1.651, 19.208], [2.325, 2.467, 19.192], [-0.214, 4.939, 19.114], [-5.45, 4.702, 22.063], [-2.126, 5.482, 22.033], [0.407, 3.066, 21.996], [3.713, 3.867, 22.026], [-2.997, 2.202, 22.038]]}}], "notes_on_the_results": {"notes": ["in cell 1 the two interfaces together are rich in the semiconductor's anions, as the search could choose among a face's endings and add atoms; a real contact with fewer to draw on could have another barrier", "at electron barriers under 0.08 eV the Fermi level is inside r²SCAN's own conduction band, whose electrons may hold the barrier up", "at hole barriers under 0.09 eV the Fermi level is inside r²SCAN's own valence band, whose holes may hold the barrier up", "in its cell the two crystals have mixed, so the interface isn't abrupt: the barrier there is that of the mixed layer found, and not of the contact's own crystal and face, and the interface energy includes the heat of that reaction, as far as this thin cell and short search let it go", "the search could add or remove atoms at the chemical potentials given, as if from a reservoir, and the interface energy includes what that gained; had the two crystals been their only source, with pure elements left over or the alloy's proportions shifted, the same cells would give −2.69 J/m², or less if those elements reacted in turn", "the learned potential has this contact's own cell up to 4% from r²SCAN's, so its choice of cells, and the strain energy that the interface energy rests on, are less sure", "along (001) this ordered alloy is a stack of pure planes, and the search tried only three of each face's four endings, so which parent compound's layer meets the contact, and a surplus of up to a plane, may come from that limit or from only a slight preference"]}, "run_times": ["structure search with the learned potential PET-MAD, 2 runs (81 to 146 atoms): 331 to 730 s each on 16 vCPUs (AMD EPYC).", "r²SCAN relaxation in our DFT code (81 atoms): 239 s on 16 vCPUs (AMD EPYC).", "r²SCAN single point in our DFT code (81 atoms): 702 s on 16 vCPUs (AMD EPYC)."]}